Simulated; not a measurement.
{"formula": "Sr2ZnBiSb", "space_group": "Cmc2_1", "property": "large polarons", "method": {"name": "r²SCAN+rVV10, by Fröhlich's model and Feynman's solution of it, from the band masses, the Born charges and the vibrations at Γ, with the response to a field in r²SCAN", "program": "our DFT code", "known_error": "In our tests on six simple semiconductors and halides, the electrons' coupling lay within 20% of the value that follows from measurements in five (listed by Devreese, arXiv:cond-mat/0004497) and was half of it in CuCl (whose measured phonon we took from memory), and holes, edges of d or f bands and compounds of Pb, Bi or Po weren't tested."}, "notes": ["Spin–orbit coupling is left out. Where an edge is made of the levels of Bi or Sb, other than s levels, it can change that carrier's mass severalfold, and the other values change with the mass.", "Masses are in electron masses, at the polar phonons' energy from each band edge, and α is the Fröhlich coupling. The model leaves out short-range forces, which can trap a carrier whatever its α.", "Here k is in the reciprocal vectors of the cell that is given.", "The remaining notes are on the crystal's structure and ground state.", "The ground state's two gaps alone don't show whether spin–orbit coupling has inverted the bands.", "Without spin–orbit coupling, the gap in r²SCAN+rVV10 of a compound of Pb, Bi or Po can be far wider than the real one, as it is in PbTe and Bi₂Te₃.", "With spin–orbit coupling a gap in r²SCAN+rVV10 is usually too narrow, unless the bands are inverted, so it needn't be nearer the real one than the gap without."], "caution": "Some of these results are doubtful; see the notes after them.", "values": {"electron_frohlich_coupling": null, "electron_polaron_binding_meV": null, "electron_polaron_mass_m_e": null, "hole_frohlich_coupling": 0.485, "hole_polaron_binding_meV": 8.7, "hole_polaron_mass_m_e": 0.25, "mean_longitudinal_polar_phonon_meV": 18}, "structure": {"cell": {"a": 4.679, "b": 17.46, "c": 7.987}, "sites": [["Sr", "4a", 0, 0.0253, 0], ["Sr", "4a", 0, 0.2111, 0.3285], ["Zn", "4a", 0, 0.4117, 0.1529], ["Bi", "4a", 0, 0.4302, 0.7851], ["Sb", "4a", 0, 0.1632, 0.7295]], "relaxed_in": "r²SCAN+rVV10", "starting_structure": "a calculated one from the Open Quantum Materials Database"}, "ground_state": {"method": "r²SCAN+rVV10", "program": "our DFT code", "energy_above_hull_meV_per_atom": 24, "magnetic_order": "none"}, "repeats": [{"of": "large polarons", "report": ["Where the record gives no value, any figure that this repeat has for it isn't a value either.", "Large polarons: not repeated. In r²SCAN+rVV10 the least direct gap is only 0.57 eV, and under 1 eV VASP's response needs more k-points than we give it time for."]}], "notes_on_the_results": {"notes": ["ε∞ is 11.32 and ε₀ is 17.6, and 1/ε∞ − 1/ε₀, as a mean over directions, is 0.0314. The longitudinal polar modes that screen most lie between 13 and 21 meV.", "Electrons, at Γ: the conductivity mass is 0.13, and α uses ⟨√m⟩² = 0.13. Summed over the polar modes, α is 0.31, and with a mean phonon of 18 meV the length √(ħ/2mω) is 40.0 Å. The polaron is bound by 5.7 meV, and its mass is 0.14. None of these numbers for the electrons counts as a value, since in r²SCAN+rVV10 another valley at the zone-boundary point k = (0, 1, 0), or a flat stretch of the band, lies within 0.05 eV of their edge, and the model leaves that out.", "Holes, at Γ: the conductivity mass is 0.22, and α uses ⟨√m⟩² = 0.30. Summed over the polar modes, α is 0.49, and with a mean phonon of 18 meV the length √(ħ/2mω) is 26.7 Å. The polaron is bound by 8.7 meV, and its mass is 0.25. With the band's anisotropy, the coupling is taken to add to the polaron's mass as α = 0.68 would in a round band. By direction and band, the masses run from about 0.081 to 0.77 or more, so one mass stands for them only roughly.", "With so narrow a calculated gap, ε∞ and a light band's mass can be far off, and the polarons' values with them.", "Spin–orbit coupling more than halves the gap in r²SCAN+rVV10, so these values, which leave it out, may be far off."]}, "run_times": {"this_property": ["Our DFT code, r²SCAN+rVV10 finite-difference Γ-point phonons with their ground state (10 atoms, 144 k-points): 3.7 min on 16 vCPUs (Intel Xeon).", "Our DFT code, r²SCAN DFPT permittivity and Born charges with their ground state (10 atoms, 144 k-points, further k-points of its own for the field's response): 2.5 min on 16 vCPUs (Intel Xeon).", "Our DFT code, r²SCAN+rVV10 single point with band energies (10 atoms, 80 k-points, bands at 56 k-points): 22 s on 16 vCPUs (Intel Xeon).", "Our DFT code, r²SCAN+rVV10 single point with band energies, 4 runs (10 atoms, 80 k-points): from 27 s to 39 s (both of those: bands at 11 k-points) on 4 vCPUs (Intel Xeon), summing to 2.2 min.", "Together these used 1.9 vCPU-hours."]}}